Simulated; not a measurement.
{"film": "amorphous In–Ga–Zn oxide (In:Ga:Zn = 1:4:1)", "defect": "one H in an oxygen vacancy", "method": "Plane-wave PAW DFT in VASP 6.6.1, with the potentials In_d, Ga_d_GW, Zn, O and H, at 450 eV, in a periodic amorphous cell of about 72 metal atoms, made self-consistent at the one k-point (¼, ¼, ¼). Each run begins with a rough one in PBEsol, which in a charged cell gives a BRMIX warning, as it starts from neutral atoms. Every run is a single point at a structure that r²SCAN relaxed in our DFT code, in a cell that a learned potential had quenched. A defect's structure is a minimum from a search about one site. It needn't be the lowest there, nor its charge the stable one. The cell has one defect for about 100 O, and a uniform background cancels any charge. Its O are matched to the perfect film's by the least movement, which also names any vacant site, and a distance from the defect is from the nearest of that site and its H. r²SCAN and LAK are meta-GGAs, and HSE06 is a screened hybrid. A shift is a core electron's binding energy, as XPS sees it, less its element's mean in the perfect cell. An initial-state shift has no hole, and is that of the depth of r²SCAN's 1s level, for the metals too. A shift with the hole comes from the cost in total energy of taking an electron from one atom's O 1s, In 3d, Ga 2p or Zn 2p shell and out of the cell, while the valence electrons relax, without spin, and the atoms and the other core electrons are held. That cost less the 1s level's depth is set against its mean over eight O, or two atoms of that metal, drawn at random from the perfect cell, and the difference is added to the initial-state shift. A defect's cell is aligned with the perfect one on the levels of the half of the atoms that lie furthest from the defect. The atoms described are any hydroxyl's O, the nearest metal to any H on metal and, where electrons are trapped, the nearby metal or pair of metals whose spheres gain most s electrons in r²SCAN. Beside an H, those must also match the metals that hold the electrons in our DFT code. If that leaves no O or no metal, the most changed one is added, which is that within 4 Å whose 1s level the defect moves most, up or down. In, Ga and Zn count as bonded to O within 2.65, 2.35 and 2.5 Å, and to H within 2.45, 2.2 and 2.25, and H to O within 1.3.", "film's_making": "The film is modelled by 8 cubic, periodic and stoichiometric cells of 174 atoms, with no surface and no hydrogen of their own. A learned potential cooled each from a melt, at 10 K/ps from 1,900 to 700 K, at no pressure. r²SCAN relaxed the cells to zero pressure, though a cube keeps a shear stress of about 1 GPa, and aged them: it put a vacancy (neutral, and +2) or a proton at each O, or a hydride beside each metal atom, relaxed, undid that and relaxed again, and kept any form that was over 0.04 eV lower with no O–O or metal–metal bond. A wider search can still find lower ones. A sputtered or ALD film isn't made so, and its structure may differ.", "known_errors": "An initial-state shift can have the wrong sign beside a defect: in our first 450 or so defects, r²SCAN's hole added 0.4 to 1.0 eV at a hydroxyl, and took 0.3 to 1.0 eV from a metal with trapped electrons, 0.2 ± 0.1 from a hydride's metal and 0.1 ± 0.2 from an O beside a vacancy. Beside a charged defect that was alone, with no free carriers, the shifts would be roughly 0.2 eV higher for each positive charge and lower for each negative one, which can be 100% of them, and that isn't added. The few drawn atoms leave the zero of the shifts with a hole unsure by about 0.04 eV, or 8% of a shift of 0.5 eV. In five defects' cells, a cutoff of 600 eV or four k-points moved r²SCAN's shifts by at most 0.01 eV, or 2% of their mean size. Between gases, such shifts were within about 5% of those of PySCF with all electrons, though each metal had only two or three gases. No larger cell was tried, and no second code has repeated a film.", "lab_check": "Against hydroxyls' measured O 1s shifts in eight crystalline hydroxides and oxyhydroxides, r²SCAN's were 14% (0.16 eV) off on average, mostly too small, which passes our bar of 25%. LAK's and HSE06's were 12% off. In amorphous InGaZnO₄, ZnGa₂O₄ and ZnAl₂O₄, seven separations of O 1s from a metal's line, less the same in that metal's own oxide, were 92% (0.23 eV) off in r²SCAN, which misses that bar, though the sources themselves scatter by 0.1 to 0.3 eV. The shifts of metal–metal bonds in GaSe and InSe had the right sign and were 33% too small, but are too few for a test. No shift at a vacancy or a hydride was checked.", "series": "XPS shifts: single H atoms in oxygen vacancies in amorphous In–Ga–Zn oxide (In:Ga:Zn = 1:4:1)", "cell": {"name": "cell 5, site 133", "atoms_with_no_defect": "In12 Ga48 Zn12 O102", "side_Å": 12.86, "film's_density_g/cm³": 5.53}, "charge": "+1", "hydrogen_is": "H on metal", "metals_about_the_vacant_site_in_the_perfect_film": "Ga3Zn", "atoms_within_4_Å_of_the_defect_or_described_below,_by_their_numbers_in_this_cell,_xyz_in_Å": "the vacant site: -0.27 -0.14 -0.20; H 173: 0.00 0.00 0.00; Ga 59: 1.18 0.41 -1.04; Ga 55: -0.30 -0.33 1.76; O 159: -2.19 -0.62 1.02; Ga 29: -2.50 0.72 -0.22; O 122: -2.00 0.41 -1.98; Zn 60: -1.10 -1.14 -2.45; O 163: -0.05 1.44 2.28; O 84: 1.32 -1.23 2.02; O 171: 0.85 -0.46 -2.66; O 124: -1.51 2.29 0.02; O 169: 2.52 -0.84 -0.76; O 81: 1.47 2.19 -1.03; O 92: -0.15 -3.27 0.87; Ga 51: 2.84 -1.41 1.00; Ga 46: -0.66 3.07 1.49; O 111: -0.94 -1.16 3.29; O 165: -0.82 -3.06 -2.36; Zn 70: 0.49 -3.83 -0.85; Ga 20: 2.19 -1.86 -2.62; Zn 66: 0.25 -2.81 2.79", "atoms": [{"line": "O 1s of atom 159", "is": "the most changed O within 4 Å", "neighbours_(and_how_many_O_each_metal_has)": "Ga at 1.85 Å (4 O), Ga at 1.92 Å (4 O), Ga at 2.06 Å (4 O)", "from_the_defect_Å": 2.32, "in_the_perfect_film": "Ga at 1.85 Å (4 O), Ga at 1.87 Å (5 O), Ga at 2.16 Å (5 O)", "moved_from_there_Å": 0.25, "initial-state_shift_in_r²SCAN_eV": 0.7, "of_which_the_change_from_the_perfect_film_eV": 0.84, "shift_with_the_hole_eV": {"r²SCAN": 0.67, "LAK": 0.7, "HSE06": 0.69}}, {"line": "Ga 2p of atom 59", "is": "the nearest metal to an H on metal", "neighbours": "O at 1.81, 1.86 and 1.87 Å; H at 1.63 Å; nearest metal Ga at 2.95 Å", "from_the_defect_Å": 1.63, "in_the_perfect_film": "O at 1.80, 1.85, 1.86 and 1.89 Å; nearest metal Zn at 2.82 Å", "moved_from_there_Å": 0.08, "initial-state_shift_in_r²SCAN_eV": 0.28, "of_which_the_change_from_the_perfect_film_eV": 0.36, "shift_with_the_hole_eV": {"r²SCAN": 0.05, "LAK": 0.03, "HSE06": 0.03}}], "other_atoms_within_4_Å": {"columns": "the atom (and its neighbours), its distance from the defect in Å, its initial-state shift in r²SCAN, and the change in that from the perfect film, in eV", "rows": ["Ga 55 (4 O and 1 H, was 5 O) 1.82 0.07 0.48", "Ga 29 (4 O, was 5 O) 2.39 0.30 0.34", "O 122 (Ga2Zn) 2.54 0.26 0.35", "Zn 60 (5 O) 2.60 0.49 0.19", "O 163 (InGa2) 2.70 0.10 0.21", "O 84 (Ga2Zn) 2.71 -0.57 0.25", "O 171 (InGa2Zn) 2.72 0.24 0.13", "O 124 (InGa2) 2.74 -0.12 0.04", "O 169 (InGa3) 2.76 -0.04 0.07", "O 81 (InGaZn) 2.84 0.09 0.03", "O 92 (GaZn2) 3.30 -0.81 0.03", "Ga 51 (4 O) 3.33 -0.42 0.09", "Ga 46 (5 O) 3.48 -0.24 0.02", "O 111 (Ga2Zn) 3.61 -0.48 0.12", "O 165 (Ga2Zn2) 3.67 0.54 0.01", "Zn 70 (4 O) 3.82 0.22 -0.03", "Ga 20 (5 O) 3.86 0.00 -0.02", "Zn 66 (5 O) 3.97 -0.37 0.04"]}, "initial-state_shifts_in_r²SCAN_of_the_cell's_101_O": {"mean_change_from_the_perfect_film_of_the_11_within_4_Å_eV": 0.19, "greatest_eV": {"here": 1.17, "at_the_same_sites_in_the_perfect_film": 1.21}, "number_over_+0.8_eV": {"here": 3, "at_the_same_sites_in_the_perfect_film": 3}}, "rough_addition_to_the_shifts_beside_the_defect_if_it_were_alone,_with_no_background_or_free_carriers,_as_a_point_charge_in_the_film's_calculated_static_permittivity_eV": 0.22, "mean_seconds_for_one_hole_on_16_vCPUs,_with_the_last_two_starting_from_r²SCAN's_orbitals": {"the start in PBEsol": 302, "r²SCAN": 424, "LAK": 412, "HSE06": 3062}, "run_times": ["r²SCAN ground state, with core levels and field gradients, in VASP, 2 runs (174 atoms): 490 to 671 s each on 16 vCPUs (Intel Xeon).", "single points with a core hole in r²SCAN, then LAK, then HSE06, in VASP, 2 runs (174 atoms): 3,028 to 5,375 s each on 16 vCPUs (AMD EPYC, Intel Xeon).", "LAK ground state, with core levels and field gradients, in VASP (174 atoms): 1,071 s on 16 vCPUs (AMD EPYC).", "HSE06 ground state, with core levels and field gradients, in VASP (174 atoms): 3,049 s on 16 vCPUs (Intel Xeon)."]}